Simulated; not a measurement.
{"subject": "Diffusion of one Pd adatom on Cu(100)", "series": ["Adatoms on Cu(100), in which the adatom changes", "Pd adatoms on metals' fcc (100) faces, in which the substrate's metal changes"], "substrate": "The cell has Cu₈₀ and one adatom, in 10.07 × 10.07 Å at 90°, and is 22.6 Å high. It was cut from the fcc crystal (a = 3.561 Å in r²SCAN+rVV10), with close-packed rows along x, and its lowest 32 atoms are held. The clean slab was relaxed in each semilocal method, also from one random shake, which found nothing lower by over 0.02 eV. No other reconstruction was tried, whatever the real face does.", "method": {"r²SCAN+rVV10": "Plane-wave PAW in the DFT code, with a cutoff of 450 eV (the middle of a smooth one), 3 × 3 k-points centred on Γ, Gaussian smearing of 0.15 eV extrapolated to zero, and a dipole correction. Sites and saddles were run without spin, unless a test of each found a lower magnetic state. Each site and saddle is converged to 0.03 eV/Å on DFT's own forces, and each saddle's DFT curvature along its path is negative or nearly zero, unless a doubt says otherwise. Forces had an SCF tolerance of 1e-6 eV an atom, which is looser than the default. Each energy had the default, and the program's search for lower electronic states.", "PBEsol": "Converged in the same way at its own lattice constant (+0.1%), with a cutoff of 420 eV. Its points began at r²SCAN+rVV10's, and it had no search of its own for other sites or paths.", "RPBE": "Converged in the same way at its own lattice constant (+3.2%), with a cutoff of 420 eV. Its points began at r²SCAN+rVV10's, and it had no search of its own for other sites or paths.", "search": "The learned potential PET-MAD-S v1.6.0, corrected to this case's 13 r²SCAN+rVV10 points, proposed the structures. From 5 unlike places it found 1 site and traced 1 path between sites, and 2 exchanges with one surface atom, of which DFT followed the lowest if it came within about 0.6 eV of the hops. Every energy here is DFT's, but which sites a saddle joins, and the stability of each point in other directions, rest on that corrected potential.", "left_out": "The energies have no zero-point or thermal part, and no spin–orbit coupling. The cell is neutral, and the surface has no defects but those named."}, "known_errors": ["Against 87 measured barriers on flat faces, mostly of metals, r²SCAN+rVV10's median error is 26% (0.08 eV), more often too high than too low, which misses our mark of 20%. Between cases that share an adatom or a substrate and differ by over 0.1 eV, it has the right order in 169 of 186 pairs, with a mean error of 47% of the mean difference. The measurements have errors too, and those of different laboratories sometimes differ severalfold. On the 67 that all three have, the median errors are 25% in r²SCAN+rVV10, 26% in PBEsol and 19% in RPBE.", "Against 26 measured adsorption energies of metal atoms, nearly all on metals, r²SCAN+rVV10's median error is 26% (0.53 eV; always guessing the measured median gives 15%), and it binds too strongly in 21. That misses our mark of 10%.", "A harder search from other starts, begun on another potential, was made for 24 random cases of this sort. It changed none of 31 barriers by over 0.03 eV, and 2 more had a value in only one of the searches. Rearranged structures are only met by chance, and it met one over 0.1 eV below the usual search's lowest in 1 of those cases. In one its lowest site was 1.6 eV (20%) higher.", "In 15 random cases on flat metals, two more layers with a finer k-mesh and more vacuum changed barriers by a mean of 0.01 eV (2% of their mean size) and at most 0.03 eV, and adsorption energies by a mean of 0.04 eV (1% or less of their mean size) and at most 0.14 eV. In 1 case the larger cell gave no barrier. In one more the two cells' lowest sites were unlike structures, 2.8 eV apart.", "In 11 random cases on flat metals, a wider cell changed barriers by a mean of 0.01 eV (3% of their mean size) and at most 0.07 eV, and adsorption energies by a mean of 0.04 eV (1% of their mean size) and at most 0.11 eV. In one more the two cells' lowest sites were unlike structures, 1.1 eV apart."], "meanings": "An adsorption energy is from the clean slab and the free atom, and is negative where the atom binds. A barrier for hopping is the highest saddle on the lowest route that was found from the adatom's lowest site to a copy of it, less that site's energy. A structure counts as rearranged, and not as a site, if an atom of the slab has left its place, or if the adatom lies over 2 Å below where it would touch the slab from above (by covalent radii). In an exchange the adatom takes a surface atom's place, and that atom becomes the adatom. Its barrier also counts from the lowest site.", "energies_eV": {"barrier for hopping, in the easiest direction": {"r²SCAN+rVV10": 0.742, "PBEsol": 0.762, "RPBE": 0.646}, "barrier for exchange with a surface atom": {"r²SCAN+rVV10": 0.951, "PBEsol": 0.943, "RPBE": 0.833}, "adsorption energy": {"r²SCAN+rVV10": -3.981, "PBEsol": -3.917, "RPBE": -2.867}}, "agreement_between_methods": ["The barrier for hopping spans 0.116 eV among these 3 methods, or 16% of their mean size.", "The adsorption energy spans 1.114 eV among these 3 methods, or 31% of their mean size.", "Of the easiest hop and exchange, the easiest hop is lower in r²SCAN+rVV10, PBEsol and RPBE.", "They agree on the sign of each energy that more than one of them gives."], "rates_per_second": {"about": "At 25, 100, 250 and 400 °C, for crossing one copy of that saddle from the site that its barrier counts from, by transition-state theory with no tunnelling or recrossing. Every method takes r²SCAN+rVV10's prefactors, which treat the adatom alone, on a held slab, as a quantum harmonic oscillator. The prefactors haven't been checked against measurements, and an error of 0.1 eV in a barrier changes a rate 49-fold at 25 °C and 5.6-fold at 400 °C.", "hopping, in the easiest direction": {"prefactor": "3.1e12, 3.1e12, 3.1e12, 3.1e12 (from vibrations of 3.2, 3.2 and 4.7 THz at the site, and 3.2 and 5.0 THz across the saddle)", "r²SCAN+rVV10": "8.9e-1, 2.9e2, 2.2e5, 8.6e6", "PBEsol": "4.1e-1, 1.6e2, 1.4e5, 6.1e6", "RPBE": "3.7e1, 5.8e3, 1.8e6, 4.5e7", "fastest_over_slowest": "91, 37, 13, 7.4"}, "exchange with a surface atom": {"prefactor": "3.1e12, 3.1e12, 3.1e12, 3.1e12 (assumed to be that for hopping in the easiest direction, so these rates may be tenfold off or more)", "r²SCAN+rVV10": "2.6e-4, 4.4e-1, 2.1e3, 2.3e5", "PBEsol": "3.6e-4, 5.7e-1, 2.5e3, 2.7e5", "RPBE": "2.6e-2, 1.7e1, 2.9e4, 1.8e6", "fastest_over_slowest": "99, 39, 14, 7.6"}}, "routes_in_r²SCAN+rVV10": {"barrier for hopping, in the easiest direction": "Routes of this height span the whole plane. On the corrected potential one of them has 1 move, of 2.5 Å, and advances by (-2.5, 0.0) Å.", "barrier for exchange with a surface atom": "On the corrected potential the Cu atom that is pushed out ends 3.7 Å from where the adatom was."}, "sites_and_saddles_in_r²SCAN+rVV10": {"lowest site": {"place": "a fourfold hollow", "nearest_neighbours_A": "4 Cu at 2.47", "height_over_the_clean_slab's_outermost_atom_A": 1.68, "most_displaced_atom_of_the_slab": "Cu, by 0.06 Å", "adatom's_Bader_charge_e": -0.28, "adatom's_Hirshfeld_moment_muB": 0.0, "change_in_the_work_function_eV": -0.13, "atoms_around_the_adatom_A": "Pd 0.00 0.00 0.00; Cu 1.30 -1.29 -1.65; Cu -1.30 -1.29 -1.65; Cu 1.30 1.30 -1.65; Cu -1.30 1.30 -1.65; Cu 0.00 0.00 -3.39"}, "saddle of the hop": {"energy_over_the_lowest_site_eV": 0.742, "place": "a bridge", "nearest_neighbours_A": "2 Cu at 2.36", "height_over_the_clean_slab's_outermost_atom_A": 1.83, "most_displaced_atom_of_the_slab": "Cu, by 0.14 Å", "adatom's_Bader_charge_e": -0.22, "adatom's_Hirshfeld_moment_muB": 0.0, "change_in_the_work_function_eV": -0.13, "adatom's_rough_share_of_the_motion_along_the_path": 0.92, "atoms_around_the_adatom_A": "Pd 0.00 0.00 0.00; Cu -1.35 0.00 -1.93; Cu 1.36 0.00 -1.93; Cu -1.25 2.47 -1.76; Cu -1.25 -2.47 -1.76; Cu 1.25 -2.47 -1.76; Cu 1.25 2.47 -1.76; Cu 0.00 1.27 -3.58; Cu 0.00 -1.27 -3.58"}, "saddle of the exchange": {"energy_over_the_lowest_site_eV": 0.951, "nearest_neighbours_A": "2 Cu at 2.37, 1 Cu at 2.38, 1 Cu at 2.62, 1 Cu at 2.75", "height_over_the_clean_slab's_outermost_atom_A": 1.1, "most_displaced_atom_of_the_slab": "Cu, by 1.57 Å, with its neighbours 2 Cu at 2.27, 1 Pd at 2.38, 1 Cu at 2.45, 1 Cu at 2.61 Å", "adatom's_Bader_charge_e": -0.31, "adatom's_Hirshfeld_moment_muB": 0.0, "change_in_the_work_function_eV": 0.05, "adatom's_rough_share_of_the_motion_along_the_path": 0.44, "atoms_around_the_adatom_A": "Pd 0.00 0.00 0.00; Cu 1.88 -0.92 -1.12; Cu -0.92 1.88 -1.12; Cu -1.68 -1.68 -0.15; Cu 1.70 1.70 -1.06; Cu 0.40 0.40 -2.70; Cu -2.07 0.48 -2.80; Cu 0.48 -2.07 -2.80; Cu -0.68 -3.47 -1.12; Cu -3.47 -0.68 -1.12; Cu -2.01 -2.01 -2.72; Cu 1.78 -3.38 -1.12; Cu -3.38 1.78 -1.12; Cu 2.95 0.46 -2.85; Cu 0.46 2.95 -2.85"}, "end of the exchange": {"nearest_neighbours_A": "1 Cu at 2.47, 2 Cu at 2.55, 1 Cu at 2.58, 2 Cu at 2.60, 1 Cu at 2.61, 1 Cu at 2.62, 1 Cu at 2.63", "most_displaced_atom_of_the_slab": "Cu, by 2.53 Å, with its neighbours 1 Cu at 2.35, 2 Cu at 2.42, 1 Pd at 2.47 Å", "place": "in the place of the atom that it pushed out", "adatom's_Bader_charge_e": -0.38, "adatom's_Hirshfeld_moment_muB": 0.0, "change_in_the_work_function_eV": -0.11, "atoms_around_the_adatom_A": "Pd 0.00 0.00 0.00; Cu -1.40 -1.40 1.47; Cu 2.54 -0.04 -0.16; Cu -0.04 2.54 -0.16; Cu 1.23 1.23 -1.90; Cu -1.30 1.22 -1.89; Cu 1.22 -1.30 -1.89; Cu -2.61 -0.04 -0.12; Cu -0.04 -2.61 -0.12; Cu -1.30 -1.30 -1.88; Cu 2.48 2.48 -0.17; Cu 2.47 -2.55 -0.16; Cu -2.55 2.47 -0.16; Cu -0.04 -0.04 -3.68; Cu -2.61 -2.61 -0.15"}}, "clean_surface": {"work_function_eV": {"r²SCAN+rVV10": 4.6, "PBEsol": 4.63, "RPBE": 4.31}, "top_layer's_d_band_centre_from_the_Fermi_level_eV": {"r²SCAN+rVV10": {"Cu": -2.51}}}, "free_atom": {"moment_muB": {"r²SCAN+rVV10": 0.0, "PBEsol": 0.0, "RPBE": 0.0}}, "run_times": ["r²SCAN+rVV10 relaxation of a bulk metal in the DFT code (1 atoms): 8 s on 8 vCPUs (AMD EPYC).", "r²SCAN+rVV10 relaxation of a clean slab (80 atoms): 375 s on 16 vCPUs (AMD EPYC).", "search for sites and paths on the learned potential PET-MAD-S v1.6.0 (81 atoms): 164 s on 8 vCPUs (AMD EPYC).", "r²SCAN+rVV10 single points that steer the search in the DFT code, 4 runs (81 atoms): 98 to 422 s each on 16 vCPUs (AMD EPYC, Intel Xeon).", "search for sites and paths on the learned potential PET-MAD-S v1.6.0, corrected to the DFT points so far, 2 runs (81 atoms): 268 to 361 s each on 8 vCPUs (AMD EPYC).", "r²SCAN+rVV10 points that settle a minimum, and its search for lower states, in the DFT code, 2 runs (81 atoms): 440 to 520 s each on 16 vCPUs (AMD EPYC, Intel Xeon).", "r²SCAN+rVV10 points that settle a saddle, and its search for lower states, in the DFT code, 2 runs (81 atoms): 423 to 1,528 s each on 16 vCPUs (AMD EPYC, Intel Xeon).", "r²SCAN+rVV10 single point of a clean slab, with the search for lower states, in the DFT code (80 atoms): 395 s on 16 vCPUs (AMD EPYC).", "r²SCAN+rVV10 states of a free atom in the DFT code (1 atoms): 108 s on 8 vCPUs (AMD EPYC).", "r²SCAN+rVV10 single points for the adatom's vibrations in the DFT code, 2 runs (81 atoms): 191 to 230 s each on 16 vCPUs (AMD EPYC).", "PBEsol relaxation of a bulk metal in the DFT code (1 atoms): 7 s on 8 vCPUs (AMD EPYC).", "PBEsol relaxation of a clean slab, 2 runs (80 atoms): 21 to 191 s each on 16 vCPUs (AMD EPYC).", "PBEsol single point of a clean slab, with the search for lower states, in the DFT code (80 atoms): 195 s on 16 vCPUs (AMD EPYC).", "PBEsol states of a free atom in the DFT code (1 atoms): 14 s on 8 vCPUs (AMD EPYC).", "PBEsol points that settle a minimum, and its search for lower states, in the DFT code (81 atoms): 849 s on 16 vCPUs (Intel Xeon).", "PBEsol points that settle a saddle, and its search for lower states, in the DFT code, 2 runs (81 atoms): 291 to 309 s each on 16 vCPUs (AMD EPYC).", "RPBE relaxation of a bulk metal in the DFT code (1 atoms): 6 s on 8 vCPUs (AMD EPYC).", "RPBE relaxation of a clean slab, 2 runs (80 atoms): 19 to 221 s each on 16 vCPUs (AMD EPYC).", "RPBE single point of a clean slab, with the search for lower states, in the DFT code (80 atoms): 235 s on 16 vCPUs (AMD EPYC).", "RPBE states of a free atom in the DFT code (1 atoms): 18 s on 8 vCPUs (AMD EPYC).", "RPBE points that settle a minimum, and its search for lower states, in the DFT code (81 atoms): 223 s on 16 vCPUs (AMD EPYC).", "RPBE points that settle a saddle, and its search for lower states, in the DFT code, 2 runs (81 atoms): 586 to 929 s each on 16 vCPUs (Intel Xeon)."]}